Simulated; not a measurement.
{"formula": "V6SnSi", "space_group": "Pm-3", "property": "orbital make-up of the electronic states", "method": {"name": "r²SCAN, with Löwdin's projections of the states", "program": "our DFT code", "known_error": "In our tests on 61 crystals, our DFT code and VASP agreed within 0.05 eV on a centre and 1 point on a share nine times in ten, but another choice of orbitals often changes a share by 10 to 60% of itself, and typically moves a centre by 0.1 eV, or by 0.3 for an early metal's d and 0.7 for a metal's p."}, "notes": ["Our DFT code projects the states on free atoms' orbitals, made orthogonal by Löwdin's method, and our own script averages over energy, so counts and shares are approximate.", "A shell's centre is the mean energy of the middle 80% of its filled states, over all its element's atoms, and its marks are the means around their 10% and 90% points. Its count includes its share of the bonds, so a formally empty shell has one too.", "Energies are from the Fermi level, and states are counted down to −17 eV. A shell may have gaps between its marks, so its centre is a mean and needn't be a level. Weight in a distant band can pull a mark far out, and the centre too.", "Densities of states are of both spins, and are converged to about 5%, except beside narrow peaks and in dips. Those at the Fermi level are averaged over about 0.1 eV, so beside a steep edge they take in its tail.", "The rest of the states lies in shells that aren't named, such as most elements' outer s, or in no orbital, as between the atoms. Most metals' empty p shells aren't projected on, so their neighbours' counts and shares take in part of that weight.", "These states are calculated without spin–orbit coupling, which would split Sn 5p."], "caution": "The crystal's structure or ground state is in some doubt; see the notes after the results.", "structure": {"cell": {"a": 4.81}, "sites": [["V", "6f", 0.2668, 0, 0.5], ["Sn", "1a", 0, 0, 0], ["Si", "1b", 0.5, 0.5, 0.5]], "relaxed_in": "r²SCAN", "starting_structure": "a calculated one from the Materials Project"}, "values": {"filled_shells": {"V 3d": {"electrons_per_atom": 4.0, "centre_eV": -1.44, "lower_mark_eV": -3.6, "upper_mark_eV": -0.2}, "Sn 5s": {"electrons_per_atom": 1.3, "centre_eV": -8.67, "lower_mark_eV": -9.6, "upper_mark_eV": -6.0}, "Sn 5p": {"electrons_per_atom": 3.2, "centre_eV": -3.45, "lower_mark_eV": -5.1, "upper_mark_eV": -1.3}, "Si 3p": {"electrons_per_atom": 3.2, "centre_eV": -3.45, "lower_mark_eV": -5.0, "upper_mark_eV": -1.6}}, "states_at_the_fermi_level_per_eV_per_atom": 1.05, "mean_states_per_eV_per_atom_in_ranges_from_the_fermi_level": {"−1.5 to 0 eV": 1.21, "−0.3 to 0 eV": 1.5, "0 to 0.3 eV": 0.8, "0 to 1.5 eV": 0.65}, "shares_at_the_fermi_level_percent": {"V 3d": 88, "Sn 5p": 3, "Si 3p": 2, "the rest": 8}, "states_at_the_fermi_level_per_eV_per_atom_of_its_element": {"V 3d": 1.23, "Sn 5s": 0.015, "Sn 5p": 0.21, "Si 3p": 0.16}}, "ground_state": {"method": "r²SCAN", "program": "our DFT code", "energy_above_hull_meV_per_atom": 48, "magnetic_order": "ferromagnetic", "kind_of_order_is_decided_in_this_method": false}, "notes_on_the_results": {"notes": ["Within 1.5 eV of the Fermi level the density of states, per eV and atom and averaged over about 0.1 eV, is highest (1.76) at −0.30 eV. It stays above half of that from −0.83 to +0.13 eV. Within 1.5 eV of the Fermi level it is lowest (0.38) at +0.40 eV.", "The remaining notes are on the crystal's structure and ground state.", "The magnetic order is undecided, since the lowest states are too close to rank with confidence. DFT often gives a metal weak moments that the real one lacks, so this one's may not be real."]}, "run_times": {"this_property": ["Our DFT code, r²SCAN single point with density of states (8 atoms, 8×8×8 k-mesh, 14×14×14 k-mesh for the density of states, spin-polarised): 21 s on 16 vCPUs (AMD EPYC)."]}}